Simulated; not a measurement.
{"material": "amorphous La₀.₈Ta₀.₂O₁.₇ on 4H-SiC", "family": "amorphous insulators on GaN and silicon carbide", "design": {"channel": "4H-SiC", "host": "La", "guest": "Ta", "share": 0.2, "nitrogen": 0}, "what": "one periodic stack of amorphous La₀.₈Ta₀.₂O₁.₇ and 4H-SiC(0001), with two interfaces", "formula": "La24Ta6C120H24O63Si120", "method": "Quenched from the melt with the learned potential PET-MAD, and partly relaxed in r²SCAN with the channel's inner planes held. The barriers use this stack's line-up, HSE06 edges for the channel, and dielectric-dependent PBE0 edges for the vibrating glass. The channel is two mirrored halves, whose backs are capped with hydrogen and face each other across a gap.", "check_against_measurements": {"summary": "Barriers for holes were compared with 18 photoemission values from three groups, mostly of simple oxides on GaN. A change of insulator within one group's values was 0.63 eV off, against 1.03 eV for predicting no change, but among the metal oxides alone it was hardly better than predicting no change. Barriers for electrons failed the same check (1.6 eV off, no better than no change), and oxynitrides, the interface's own dipole and the other properties are unchecked.", "properties": {"barrier for holes": {"bar": "missed, with an error in a change of 0.63 eV, where 0.5 was allowed and predicting no change gives 1.03", "least_change_taken_as_resolved": "0.65 eV"}}, "failed": {"barrier for electrons": "an error in a change of 1.63 eV, against a bar of 0.50 and 1.60 for predicting no change"}}, "known_limit": "Against 12 measured cases on GaN and SiC, ten of this method's conduction edges were within about 0.8 eV, as often high as low. MgO's was about 3 eV too low, and that of an oxide of Al and Ti 1.5 eV too high. So a change in the barrier for electrons between insulators was no better than predicting none.", "caveats": ["By our own rule, a cell is partly crystallised if its cations' strongest Bragg peak is over half a perfect crystal's. Glassy ones have 0.15 to 0.4 of it, and some lie between.", "The hybrid's gaps of these glasses can miss those of real films by about 2 eV either way. Silica's is 9.9 eV against a measured 8.9 (Afanas'ev and Stesmans, 2000), and MgO's barriers on GaN are 2.3 eV for holes and 0.1 for electrons, against a measured 1.2 and 2.8 (Supardan and colleagues, 2019)."], "quench_ps": 13.8, "partly_crystallised": false, "strongest_bragg_peak_of_the_cations": 0.431, "barriers_ev": {"electrons": 0.01, "holes": 2.339}, "r2scan_gap_at_one_k_point_ev": 2.217, "largest_force_left_ev_angstrom": 0.842, "structure_from_learned_potential": {"lattice_angstrom": [[9.228, 5.328, 0.0], [-9.228, 5.328, 0.0], [0.0, 0.0, 45.032]], "sites_fractional": [["Si", 0.0005, 0.4989, 0.6108], ["Si", 0.1603, 0.8275, 0.6075], ["Si", 0.998, 0.0008, 0.6073], ["Si", 0.1715, 0.3348, 0.6089], ["Si", 0.332, 0.6681, 0.6073], ["Si", 0.3261, 0.1598, 0.6088], ["Si", 0.5011, 0.5105, 0.6074], ["Si", 0.6656, 0.8377, 0.6078], ["Si", 0.4952, 0.0002, 0.6091], ["Si", 0.6669, 0.3374, 0.6112], ["Si", 0.8323, 0.6718, 0.6089], ["Si", 0.8351, 0.1705, 0.609], ["C", 0.1642, 0.6634, 0.5944], ["C", 0.3293, 0.9973, 0.5943], ["C", 0.1653, 0.1663, 0.5943], ["C", 0.3332, 0.5026, 0.5938], ["C", 0.499, 0.8358, 0.5944], ["C", 0.4972, 0.335, 0.5971], ["C", 0.6681, 0.672, 0.5938], ["C", 0.832, 0.0027, 0.5944], ["C", 0.6655, 0.1697, 0.5961], ["C", 0.8334, 0.5025, 0.5964], ["C", 0.9975, 0.8342, 0.5939], ["C", 0.0026, 0.3349, 0.5953], ["Si", 0.1658, 0.6654, 0.5526], ["Si", 0.3326, 0.9995, 0.5526], ["Si", 0.1664, 0.1665, 0.5525], ["Si", 0.3329, 0.5003, 0.5522], ["Si", 0.4999, 0.834, 0.5525], ["Si", 0.4997, 0.3334, 0.5535], ["Si", 0.6672, 0.6677, 0.5522], ["Si", 0.833, 0.0006, 0.5525], ["Si", 0.6665, 0.1676, 0.5534], ["Si", 0.8334, 0.5002, 0.5535], ["Si", 0.9994, 0.8333, 0.5523], ["Si", 0.0005, 0.3339, 0.5532], ["C", 0.1667, 0.5, 0.5388], ["C", 0.3333, 0.8333, 0.5388], ["C", 0.1667, 1.0, 0.5388], ["C", 0.3333, 0.3333, 0.5388], ["C", 0.5, 0.6667, 0.5388], ["C", 0.5, 0.1667, 0.5388], ["C", 0.6667, 0.5, 0.5388], ["C", 0.8333, 0.8333, 0.5388], ["C", 0.6667, 1.0, 0.5388], ["C", 0.8333, 0.3333, 0.5388], ["C", 0.0, 0.6667, 0.5388], ["C", 0.0, 0.1667, 0.5388], ["Si", 0.1667, 0.5, 0.4967], ["Si", 0.3333, 0.8333, 0.4967], ["Si", 0.1667, 1.0, 0.4967], ["Si", 0.3333, 0.3333, 0.4967], ["Si", 0.5, 0.6667, 0.4967], ["Si", 0.5, 0.1667, 0.4967], ["Si", 0.6667, 0.5, 0.4967], ["Si", 0.8333, 0.8333, 0.4967], ["Si", 0.6667, 1.0, 0.4967], ["Si", 0.8333, 0.3333, 0.4967], ["Si", 0.0, 0.6667, 0.4967], ["Si", 0.0, 0.1667, 0.4967], ["C", 0.1667, 0.6667, 0.4827], ["C", 0.3333, 0.0, 0.4827], ["C", 0.1667, 0.1667, 0.4827], ["C", 0.3333, 0.5, 0.4827], ["C", 0.5, 0.8333, 0.4827], ["C", 0.5, 0.3333, 0.4827], ["C", 0.6667, 0.6667, 0.4827], ["C", 0.8333, 0.0, 0.4827], ["C", 0.6667, 0.1667, 0.4827], ["C", 0.8333, 0.5, 0.4827], ["C", 0.0, 0.8333, 0.4827], ["C", 0.0, 0.3333, 0.4827], ["Si", 0.1667, 0.6667, 0.4408], ["Si", 0.3333, 0.0, 0.4408], ["Si", 0.1667, 0.1667, 0.4408], ["Si", 0.3333, 0.5, 0.4408], ["Si", 0.5, 0.8333, 0.4408], ["Si", 0.5, 0.3333, 0.4408], ["Si", 0.6667, 0.6667, 0.4408], ["Si", 0.8333, 0.0, 0.4408], ["Si", 0.6667, 0.1667, 0.4408], ["Si", 0.8333, 0.5, 0.4408], ["Si", 0.0, 0.8333, 0.4408], ["Si", 0.0, 0.3333, 0.4408], ["C", 1.0, 0.5, 0.427], ["C", 0.1667, 0.8333, 0.427], ["C", 0.0, 0.0, 0.427], ["C", 0.1667, 0.3333, 0.427], ["C", 0.3333, 0.6667, 0.427], ["C", 0.3333, 0.1667, 0.427], ["C", 0.5, 0.5, 0.427], ["C", 0.6667, 0.8333, 0.427], ["C", 0.5, 1.0, 0.427], ["C", 0.6667, 0.3333, 0.427], ["C", 0.8333, 0.6667, 0.427], ["C", 0.8333, 0.1667, 0.427], ["Si", 1.0, 0.5, 0.3849], ["Si", 0.1667, 0.8333, 0.3849], ["Si", 0.0, 0.0, 0.3849], ["Si", 0.1667, 0.3333, 0.3849], ["Si", 0.3333, 0.6667, 0.3849], ["Si", 0.3333, 0.1667, 0.3849], ["Si", 0.5, 0.5, 0.3849], ["Si", 0.6667, 0.8333, 0.3849], ["Si", 0.5, 1.0, 0.3849], ["Si", 0.6667, 0.3333, 0.3849], ["Si", 0.8333, 0.6667, 0.3849], ["Si", 0.8333, 0.1667, 0.3849], ["C", 0.1667, 0.6667, 0.3709], ["C", 0.3333, 0.0, 0.3709], ["C", 0.1667, 0.1667, 0.3709], ["C", 0.3333, 0.5, 0.3709], ["C", 0.5, 0.8333, 0.3709], ["C", 0.5, 0.3333, 0.3709], ["C", 0.6667, 0.6667, 0.3709], ["C", 0.8333, 0.0, 0.3709], ["C", 0.6667, 0.1667, 0.3709], ["C", 0.8333, 0.5, 0.3709], ["C", 0.0, 0.8333, 0.3709], ["C", 0.0, 0.3333, 0.3709], ["H", 0.1667, 0.6667, 0.3471], ["H", 0.3333, 0.0, 0.3471], ["H", 0.1667, 0.1667, 0.3471], ["H", 0.3333, 0.5, 0.3471], ["H", 0.5, 0.8333, 0.3471], ["H", 0.5, 0.3333, 0.3471], ["H", 0.6667, 0.6667, 0.3471], ["H", 0.8333, 0.0, 0.3471], ["H", 0.6667, 0.1667, 0.3471], ["H", 0.8333, 0.5, 0.3471], ["H", 0.0, 0.8333, 0.3471], ["H", 0.0, 0.3333, 0.3471], ["Si", 0.9989, 0.5067, 0.0], ["Si", 0.176, 0.8357, 0.001], ["Si", 0.0071, 0.0024, 0.9985], ["Si", 0.163, 0.3325, 0.9992], ["Si", 0.3267, 0.6601, 0.0001], ["Si", 0.344, 0.1665, 0.0001], ["Si", 0.4897, 0.4936, 0.0003], ["Si", 0.6688, 0.8337, 0.9979], ["Si", 0.503, 0.0025, 0.0002], ["Si", 0.6705, 0.3457, 0.0009], ["Si", 0.8377, 0.6722, 0.0006], ["Si", 0.8333, 0.1728, 0.9981], ["C", 0.167, 0.6671, 0.0149], ["C", 0.3384, 0.0011, 0.0151], ["C", 0.172, 0.1685, 0.0124], ["C", 0.3282, 0.497, 0.0145], ["C", 0.5004, 0.8317, 0.0123], ["C", 0.5012, 0.3356, 0.0149], ["C", 0.6642, 0.6655, 0.0124], ["C", 0.8362, 0.0031, 0.0115], ["C", 0.6685, 0.1725, 0.0131], ["C", 0.8356, 0.5066, 0.015], ["C", 0.0057, 0.8374, 0.0136], ["C", 0.9985, 0.336, 0.0131], ["Si", 0.1666, 0.6665, 0.0563], ["Si", 0.3343, 0.0002, 0.0564], ["Si", 0.1676, 0.1669, 0.0553], ["Si", 0.332, 0.4992, 0.0561], ["Si", 0.5001, 0.8328, 0.0553], ["Si", 0.5, 0.3337, 0.0563], ["Si", 0.6659, 0.6665, 0.0553], ["Si", 0.8339, 0.0006, 0.0549], ["Si", 0.6672, 0.1679, 0.0556], ["Si", 0.8338, 0.5012, 0.0564], ["Si", 0.0011, 0.8343, 0.0558], ["Si", 0.9996, 0.3337, 0.0554], ["C", 0.1667, 0.5, 0.0698], ["C", 0.3333, 0.8333, 0.0698], ["C", 0.1667, 1.0, 0.0698], ["C", 0.3333, 0.3333, 0.0698], ["C", 0.5, 0.6667, 0.0698], ["C", 0.5, 0.1667, 0.0698], ["C", 0.6667, 0.5, 0.0698], ["C", 0.8333, 0.8333, 0.0698], ["C", 0.6667, 1.0, 0.0698], ["C", 0.8333, 0.3333, 0.0698], ["C", 0.0, 0.6667, 0.0698], ["C", 0.0, 0.1667, 0.0698], ["Si", 0.1667, 0.5, 0.1118], ["Si", 0.3333, 0.8333, 0.1118], ["Si", 0.1667, 1.0, 0.1118], ["Si", 0.3333, 0.3333, 0.1118], ["Si", 0.5, 0.6667, 0.1118], ["Si", 0.5, 0.1667, 0.1118], ["Si", 0.6667, 0.5, 0.1118], ["Si", 0.8333, 0.8333, 0.1118], ["Si", 0.6667, 1.0, 0.1118], ["Si", 0.8333, 0.3333, 0.1118], ["Si", 0.0, 0.6667, 0.1118], ["Si", 0.0, 0.1667, 0.1118], ["C", 0.1667, 0.6667, 0.1258], ["C", 0.3333, 0.0, 0.1258], ["C", 0.1667, 0.1667, 0.1258], ["C", 0.3333, 0.5, 0.1258], ["C", 0.5, 0.8333, 0.1258], ["C", 0.5, 0.3333, 0.1258], ["C", 0.6667, 0.6667, 0.1258], ["C", 0.8333, 0.0, 0.1258], ["C", 0.6667, 0.1667, 0.1258], ["C", 0.8333, 0.5, 0.1258], ["C", 0.0, 0.8333, 0.1258], ["C", 0.0, 0.3333, 0.1258], ["Si", 0.1667, 0.6667, 0.1677], ["Si", 0.3333, 0.0, 0.1677], ["Si", 0.1667, 0.1667, 0.1677], ["Si", 0.3333, 0.5, 0.1677], ["Si", 0.5, 0.8333, 0.1677], ["Si", 0.5, 0.3333, 0.1677], ["Si", 0.6667, 0.6667, 0.1677], ["Si", 0.8333, 0.0, 0.1677], ["Si", 0.6667, 0.1667, 0.1677], ["Si", 0.8333, 0.5, 0.1677], ["Si", 0.0, 0.8333, 0.1677], ["Si", 0.0, 0.3333, 0.1677], ["C", 1.0, 0.5, 0.1816], ["C", 0.1667, 0.8333, 0.1816], ["C", 0.0, 0.0, 0.1816], ["C", 0.1667, 0.3333, 0.1816], ["C", 0.3333, 0.6667, 0.1816], ["C", 0.3333, 0.1667, 0.1816], ["C", 0.5, 0.5, 0.1816], ["C", 0.6667, 0.8333, 0.1816], ["C", 0.5, 1.0, 0.1816], ["C", 0.6667, 0.3333, 0.1816], ["C", 0.8333, 0.6667, 0.1816], ["C", 0.8333, 0.1667, 0.1816], ["Si", 1.0, 0.5, 0.2236], ["Si", 0.1667, 0.8333, 0.2236], ["Si", 0.0, 0.0, 0.2236], ["Si", 0.1667, 0.3333, 0.2236], ["Si", 0.3333, 0.6667, 0.2236], ["Si", 0.3333, 0.1667, 0.2236], ["Si", 0.5, 0.5, 0.2236], ["Si", 0.6667, 0.8333, 0.2236], ["Si", 0.5, 1.0, 0.2236], ["Si", 0.6667, 0.3333, 0.2236], ["Si", 0.8333, 0.6667, 0.2236], ["Si", 0.8333, 0.1667, 0.2236], ["C", 0.1667, 0.6667, 0.2377], ["C", 0.3333, 0.0, 0.2377], ["C", 0.1667, 0.1667, 0.2377], ["C", 0.3333, 0.5, 0.2377], ["C", 0.5, 0.8333, 0.2377], ["C", 0.5, 0.3333, 0.2377], ["C", 0.6667, 0.6667, 0.2377], ["C", 0.8333, 0.0, 0.2377], ["C", 0.6667, 0.1667, 0.2377], ["C", 0.8333, 0.5, 0.2377], ["C", 0.0, 0.8333, 0.2377], ["C", 0.0, 0.3333, 0.2377], ["H", 0.1667, 0.6667, 0.2614], ["H", 0.3333, 0.0, 0.2614], ["H", 0.1667, 0.1667, 0.2614], ["H", 0.3333, 0.5, 0.2614], ["H", 0.5, 0.8333, 0.2614], ["H", 0.5, 0.3333, 0.2614], ["H", 0.6667, 0.6667, 0.2614], ["H", 0.8333, 0.0, 0.2614], ["H", 0.6667, 0.1667, 0.2614], ["H", 0.8333, 0.5, 0.2614], ["H", 0.0, 0.8333, 0.2614], ["H", 0.0, 0.3333, 0.2614], ["La", 0.0338, 0.2735, 0.6827], ["O", 0.9855, 0.9931, 0.6438], ["O", 0.4782, 0.1449, 0.6988], ["O", 0.3128, 0.1414, 0.6453], ["O", 0.6668, 0.7186, 0.6927], ["O", 0.6768, 0.3741, 0.9648], ["La", 0.6322, 0.937, 0.861], ["La", 0.5785, 0.6104, 0.7408], ["O", 0.8158, 0.7264, 0.7533], ["O", 0.4738, 0.8334, 0.6967], ["O", 0.9089, 0.6676, 0.8394], ["O", 0.6673, 0.3481, 0.6484], ["O", 0.036, 0.1983, 0.7353], ["O", 0.9966, 0.4905, 0.6471], ["O", 0.6357, 0.0993, 0.7502], ["Ta", 0.6717, 0.2686, 0.8179], ["O", 0.1928, 0.335, 0.6446], ["O", 0.1503, 0.0139, 0.8972], ["La", 0.6497, 0.5796, 0.934], ["La", 0.0164, 0.9226, 0.8447], ["La", 0.4565, 0.3471, 0.6737], ["O", 0.9825, 0.8362, 0.6962], ["O", 0.3907, 0.9144, 0.8891], ["La", 0.0234, 0.2768, 0.851], ["O", 0.8411, 0.1738, 0.6453], ["La", 0.1009, 0.4678, 0.9285], ["O", 0.3077, 0.6385, 0.9641], ["O", 0.3995, 0.7266, 0.8432], ["O", 0.8809, 0.0332, 0.8642], ["La", 0.3744, 0.1145, 0.8643], ["La", 0.6096, 0.2008, 0.9325], ["O", 0.5602, 0.0871, 0.8388], ["O", 0.2197, 0.8755, 0.8435], ["O", 0.8307, 0.2373, 0.8141], ["La", 0.8536, 0.0275, 0.9292], ["La", 0.4255, 0.8884, 0.7444], ["O", 0.1417, 0.8061, 0.6429], ["O", 0.2178, 0.1793, 0.8376], ["La", 0.9242, 0.6495, 0.7866], ["O", 0.8464, 0.6876, 0.9641], ["La", 0.0277, 0.9718, 0.7449], ["O", 0.0622, 0.5476, 0.7701], ["O", 0.2993, 0.6316, 0.8976], ["O", 0.664, 0.8385, 0.6449], ["La", 0.2564, 0.5857, 0.7987], ["La", 0.2569, 0.2256, 0.9314], ["La", 0.4154, 0.5199, 0.8745], ["Ta", 0.8497, 0.8611, 0.6731], ["O", 0.3819, 0.3476, 0.7637], ["La", 0.6611, 0.0976, 0.6814], ["O", 0.4642, 0.2322, 0.8093], ["O", 0.5081, 0.5413, 0.6436], ["O", 0.0845, 0.6771, 0.8931], ["O", 0.9108, 0.3703, 0.8859], ["Ta", 0.9064, 0.5374, 0.8699], ["O", 0.4319, 0.4898, 0.8213], ["Ta", 0.2547, 0.7442, 0.8659], ["O", 0.8685, 0.3327, 0.7059], ["O", 0.9939, 0.5213, 0.9642], ["O", 0.1482, 0.3242, 0.9626], ["O", 0.6692, 0.037, 0.9077], ["O", 0.1539, 0.3312, 0.8002], ["O", 0.4713, 0.3293, 0.9007], ["La", 0.5269, 0.2466, 0.746], ["O", 0.827, 0.1786, 0.9609], ["O", 0.3721, 0.1634, 0.9643], ["O", 0.345, 0.6713, 0.6439], ["O", 0.8489, 0.0124, 0.6939], ["O", 0.5997, 0.7272, 0.8968], ["O", 0.098, 0.5598, 0.844], ["O", 0.2465, 0.957, 0.7371], ["O", 0.4409, 0.706, 0.7656], ["O", 0.512, 0.0067, 0.9637], ["La", 0.8592, 0.527, 0.6815], ["Ta", 0.3275, 0.3107, 0.8043], ["O", 0.4839, 0.9961, 0.6451], ["O", 0.7286, 0.3846, 0.7818], ["La", 0.9092, 0.2868, 0.7584], ["La", 0.0468, 0.8095, 0.9311], ["La", 0.2637, 0.9481, 0.6792], ["O", 0.8187, 0.5848, 0.8999], ["O", 0.6263, 0.4428, 0.7137], ["O", 0.1997, 0.8405, 0.9651], ["O", 0.0243, 0.9086, 0.7946], ["La", 0.4601, 0.8095, 0.9321], ["O", 0.3892, 0.5263, 0.6975], ["O", 0.0175, 0.0032, 0.9613], ["O", 0.8271, 0.6864, 0.6455], ["Ta", 0.4832, 0.6866, 0.6726], ["O", 0.7161, 0.3926, 0.8494], ["O", 0.4617, 0.4725, 0.9642], ["O", 0.1817, 0.3401, 0.8926], ["O", 0.6736, 0.8332, 0.9604]]}, "structure_after_r2scan": {"lattice_angstrom": [[9.228, 5.328, 0.0], [-9.228, 5.328, 0.0], [0.0, 0.0, 45.032]], "sites_fractional": [["Si", 0.0002, 0.4971, 0.6103], ["Si", 0.1595, 0.8261, 0.6076], ["Si", 0.9969, 0.9986, 0.6077], ["Si", 0.1704, 0.333, 0.6089], ["Si", 0.3315, 0.6664, 0.6075], ["Si", 0.3247, 0.1567, 0.6093], ["Si", 0.4995, 0.5072, 0.6075], ["Si", 0.6643, 0.8348, 0.608], ["Si", 0.4944, 0.9976, 0.6086], ["Si", 0.6665, 0.3347, 0.6107], ["Si", 0.8314, 0.6689, 0.6087], ["Si", 0.8353, 0.1685, 0.6087], ["C", 0.1641, 0.6625, 0.5945], ["C", 0.3286, 0.9956, 0.5943], ["C", 0.1644, 0.164, 0.5947], ["C", 0.3323, 0.5008, 0.5939], ["C", 0.4985, 0.8336, 0.5944], ["C", 0.4962, 0.3325, 0.5973], ["C", 0.6668, 0.6693, 0.5941], ["C", 0.8311, 0.0002, 0.5945], ["C", 0.6652, 0.1673, 0.596], ["C", 0.8328, 0.5006, 0.5962], ["C", 0.9967, 0.8326, 0.5941], ["C", 0.0021, 0.3332, 0.5951], ["Si", 0.166, 0.6653, 0.5527], ["Si", 0.3323, 0.9991, 0.5526], ["Si", 0.1661, 0.1659, 0.5527], ["Si", 0.3328, 0.5, 0.5524], ["Si", 0.4998, 0.8334, 0.5525], ["Si", 0.4992, 0.3329, 0.5536], ["Si", 0.667, 0.6674, 0.5524], ["Si", 0.8327, 0.9999, 0.5526], ["Si", 0.6665, 0.1672, 0.5533], ["Si", 0.8334, 0.5, 0.5534], ["Si", 0.9992, 0.8331, 0.5525], ["Si", 0.0006, 0.3336, 0.5531], ["C", 0.1667, 0.5, 0.5388], ["C", 0.3333, 0.8333, 0.5388], ["C", 0.1667, 1.0, 0.5388], ["C", 0.3333, 0.3333, 0.5388], ["C", 0.5, 0.6667, 0.5388], ["C", 0.5, 0.1667, 0.5388], ["C", 0.6667, 0.5, 0.5388], ["C", 0.8333, 0.8333, 0.5388], ["C", 0.6667, 1.0, 0.5388], ["C", 0.8333, 0.3333, 0.5388], ["C", 0.0, 0.6667, 0.5388], ["C", 0.0, 0.1667, 0.5388], ["Si", 0.1667, 0.5, 0.4967], ["Si", 0.3333, 0.8333, 0.4967], ["Si", 0.1667, 1.0, 0.4967], ["Si", 0.3333, 0.3333, 0.4967], ["Si", 0.5, 0.6667, 0.4967], ["Si", 0.5, 0.1667, 0.4967], ["Si", 0.6667, 0.5, 0.4967], ["Si", 0.8333, 0.8333, 0.4967], ["Si", 0.6667, 1.0, 0.4967], ["Si", 0.8333, 0.3333, 0.4967], ["Si", 0.0, 0.6667, 0.4967], ["Si", 0.0, 0.1667, 0.4967], ["C", 0.1667, 0.6667, 0.4827], ["C", 0.3333, 0.0, 0.4827], ["C", 0.1667, 0.1667, 0.4827], ["C", 0.3333, 0.5, 0.4827], ["C", 0.5, 0.8333, 0.4827], ["C", 0.5, 0.3333, 0.4827], ["C", 0.6667, 0.6667, 0.4827], ["C", 0.8333, 0.0, 0.4827], ["C", 0.6667, 0.1667, 0.4827], ["C", 0.8333, 0.5, 0.4827], ["C", 0.0, 0.8333, 0.4827], ["C", 0.0, 0.3333, 0.4827], ["Si", 0.1667, 0.6667, 0.4408], ["Si", 0.3333, 0.0, 0.4408], ["Si", 0.1667, 0.1667, 0.4408], ["Si", 0.3333, 0.5, 0.4408], ["Si", 0.5, 0.8333, 0.4408], ["Si", 0.5, 0.3333, 0.4408], ["Si", 0.6667, 0.6667, 0.4408], ["Si", 0.8333, 0.0, 0.4408], ["Si", 0.6667, 0.1667, 0.4408], ["Si", 0.8333, 0.5, 0.4408], ["Si", 0.0, 0.8333, 0.4408], ["Si", 0.0, 0.3333, 0.4408], ["C", 1.0, 0.5, 0.427], ["C", 0.1667, 0.8333, 0.427], ["C", 0.0, 0.0, 0.427], ["C", 0.1667, 0.3333, 0.427], ["C", 0.3333, 0.6667, 0.427], ["C", 0.3333, 0.1667, 0.427], ["C", 0.5, 0.5, 0.427], ["C", 0.6667, 0.8333, 0.427], ["C", 0.5, 1.0, 0.427], ["C", 0.6667, 0.3333, 0.427], ["C", 0.8333, 0.6667, 0.427], ["C", 0.8333, 0.1667, 0.427], ["Si", 1.0, 0.5, 0.3849], ["Si", 0.1667, 0.8333, 0.3849], ["Si", 0.0, 0.0, 0.3849], ["Si", 0.1667, 0.3333, 0.3849], ["Si", 0.3333, 0.6667, 0.3849], ["Si", 0.3333, 0.1667, 0.3849], ["Si", 0.5, 0.5, 0.3849], ["Si", 0.6667, 0.8333, 0.3849], ["Si", 0.5, 1.0, 0.3849], ["Si", 0.6667, 0.3333, 0.3849], ["Si", 0.8333, 0.6667, 0.3849], ["Si", 0.8333, 0.1667, 0.3849], ["C", 0.1667, 0.6667, 0.3709], ["C", 0.3333, 0.0, 0.3709], ["C", 0.1667, 0.1667, 0.3709], ["C", 0.3333, 0.5, 0.3709], ["C", 0.5, 0.8333, 0.3709], ["C", 0.5, 0.3333, 0.3709], ["C", 0.6667, 0.6667, 0.3709], ["C", 0.8333, 0.0, 0.3709], ["C", 0.6667, 0.1667, 0.3709], ["C", 0.8333, 0.5, 0.3709], ["C", 0.0, 0.8333, 0.3709], ["C", 0.0, 0.3333, 0.3709], ["H", 0.1667, 0.6667, 0.3471], ["H", 0.3333, 0.0, 0.3471], ["H", 0.1667, 0.1667, 0.3471], ["H", 0.3333, 0.5, 0.3471], ["H", 0.5, 0.8333, 0.3471], ["H", 0.5, 0.3333, 0.3471], ["H", 0.6667, 0.6667, 0.3471], ["H", 0.8333, 0.0, 0.3471], ["H", 0.6667, 0.1667, 0.3471], ["H", 0.8333, 0.5, 0.3471], ["H", 0.0, 0.8333, 0.3471], ["H", 0.0, 0.3333, 0.3471], ["Si", 0.9991, 0.5054, 0.9995], ["Si", 0.1782, 0.8356, 0.001], ["Si", 0.0065, 0.9987, 0.9989], ["Si", 0.1668, 0.3288, 0.9994], ["Si", 0.3257, 0.657, 0.0005], ["Si", 0.3401, 0.1668, 0.0013], ["Si", 0.4929, 0.4952, 0.0011], ["Si", 0.6676, 0.8318, 0.9983], ["Si", 0.5051, 0.0065, 0.9989], ["Si", 0.6673, 0.34, 0.0008], ["Si", 0.8338, 0.6681, 0.0008], ["Si", 0.8369, 0.1706, 0.9978], ["C", 0.1666, 0.6658, 0.0149], ["C", 0.3396, 0.0016, 0.015], ["C", 0.1689, 0.1647, 0.0137], ["C", 0.3295, 0.4958, 0.0149], ["C", 0.4993, 0.8322, 0.0115], ["C", 0.5013, 0.335, 0.0153], ["C", 0.6649, 0.666, 0.0134], ["C", 0.8363, 0.0008, 0.0116], ["C", 0.6714, 0.1713, 0.0129], ["C", 0.8341, 0.5029, 0.0146], ["C", 0.0049, 0.8332, 0.0133], ["C", 0.0015, 0.3356, 0.0124], ["Si", 0.1662, 0.6661, 0.0562], ["Si", 0.3347, 0.0001, 0.0563], ["Si", 0.1669, 0.1662, 0.0557], ["Si", 0.332, 0.4987, 0.0562], ["Si", 0.4996, 0.833, 0.0549], ["Si", 0.5002, 0.3336, 0.0564], ["Si", 0.666, 0.6664, 0.0557], ["Si", 0.8339, 0.0003, 0.0549], ["Si", 0.6676, 0.1675, 0.0554], ["Si", 0.8336, 0.5005, 0.0561], ["Si", 0.0011, 0.8334, 0.0557], ["Si", 0.0, 0.3338, 0.0551], ["C", 0.1667, 0.5, 0.0698], ["C", 0.3333, 0.8333, 0.0698], ["C", 0.1667, 1.0, 0.0698], ["C", 0.3333, 0.3333, 0.0698], ["C", 0.5, 0.6667, 0.0698], ["C", 0.5, 0.1667, 0.0698], ["C", 0.6667, 0.5, 0.0698], ["C", 0.8333, 0.8333, 0.0698], ["C", 0.6667, 1.0, 0.0698], ["C", 0.8333, 0.3333, 0.0698], ["C", 0.0, 0.6667, 0.0698], ["C", 0.0, 0.1667, 0.0698], ["Si", 0.1667, 0.5, 0.1118], ["Si", 0.3333, 0.8333, 0.1118], ["Si", 0.1667, 1.0, 0.1118], ["Si", 0.3333, 0.3333, 0.1118], ["Si", 0.5, 0.6667, 0.1118], ["Si", 0.5, 0.1667, 0.1118], ["Si", 0.6667, 0.5, 0.1118], ["Si", 0.8333, 0.8333, 0.1118], ["Si", 0.6667, 1.0, 0.1118], ["Si", 0.8333, 0.3333, 0.1118], ["Si", 0.0, 0.6667, 0.1118], ["Si", 0.0, 0.1667, 0.1118], ["C", 0.1667, 0.6667, 0.1258], ["C", 0.3333, 0.0, 0.1258], ["C", 0.1667, 0.1667, 0.1258], ["C", 0.3333, 0.5, 0.1258], ["C", 0.5, 0.8333, 0.1258], ["C", 0.5, 0.3333, 0.1258], ["C", 0.6667, 0.6667, 0.1258], ["C", 0.8333, 0.0, 0.1258], ["C", 0.6667, 0.1667, 0.1258], ["C", 0.8333, 0.5, 0.1258], ["C", 0.0, 0.8333, 0.1258], ["C", 0.0, 0.3333, 0.1258], ["Si", 0.1667, 0.6667, 0.1677], ["Si", 0.3333, 0.0, 0.1677], ["Si", 0.1667, 0.1667, 0.1677], ["Si", 0.3333, 0.5, 0.1677], ["Si", 0.5, 0.8333, 0.1677], ["Si", 0.5, 0.3333, 0.1677], ["Si", 0.6667, 0.6667, 0.1677], ["Si", 0.8333, 0.0, 0.1677], ["Si", 0.6667, 0.1667, 0.1677], ["Si", 0.8333, 0.5, 0.1677], ["Si", 0.0, 0.8333, 0.1677], ["Si", 0.0, 0.3333, 0.1677], ["C", 1.0, 0.5, 0.1816], ["C", 0.1667, 0.8333, 0.1816], ["C", 0.0, 0.0, 0.1816], ["C", 0.1667, 0.3333, 0.1816], ["C", 0.3333, 0.6667, 0.1816], ["C", 0.3333, 0.1667, 0.1816], ["C", 0.5, 0.5, 0.1816], ["C", 0.6667, 0.8333, 0.1816], ["C", 0.5, 1.0, 0.1816], ["C", 0.6667, 0.3333, 0.1816], ["C", 0.8333, 0.6667, 0.1816], ["C", 0.8333, 0.1667, 0.1816], ["Si", 1.0, 0.5, 0.2236], ["Si", 0.1667, 0.8333, 0.2236], ["Si", 0.0, 0.0, 0.2236], ["Si", 0.1667, 0.3333, 0.2236], ["Si", 0.3333, 0.6667, 0.2236], ["Si", 0.3333, 0.1667, 0.2236], ["Si", 0.5, 0.5, 0.2236], ["Si", 0.6667, 0.8333, 0.2236], ["Si", 0.5, 1.0, 0.2236], ["Si", 0.6667, 0.3333, 0.2236], ["Si", 0.8333, 0.6667, 0.2236], ["Si", 0.8333, 0.1667, 0.2236], ["C", 0.1667, 0.6667, 0.2377], ["C", 0.3333, 0.0, 0.2377], ["C", 0.1667, 0.1667, 0.2377], ["C", 0.3333, 0.5, 0.2377], ["C", 0.5, 0.8333, 0.2377], ["C", 0.5, 0.3333, 0.2377], ["C", 0.6667, 0.6667, 0.2377], ["C", 0.8333, 0.0, 0.2377], ["C", 0.6667, 0.1667, 0.2377], ["C", 0.8333, 0.5, 0.2377], ["C", 0.0, 0.8333, 0.2377], ["C", 0.0, 0.3333, 0.2377], ["H", 0.1667, 0.6667, 0.2614], ["H", 0.3333, 0.0, 0.2614], ["H", 0.1667, 0.1667, 0.2614], ["H", 0.3333, 0.5, 0.2614], ["H", 0.5, 0.8333, 0.2614], ["H", 0.5, 0.3333, 0.2614], ["H", 0.6667, 0.6667, 0.2614], ["H", 0.8333, 0.0, 0.2614], ["H", 0.6667, 0.1667, 0.2614], ["H", 0.8333, 0.5, 0.2614], ["H", 0.0, 0.8333, 0.2614], ["H", 0.0, 0.3333, 0.2614], ["La", 0.0351, 0.2531, 0.6823], ["O", 0.9825, 0.9894, 0.6445], ["O", 0.4826, 0.1318, 0.7006], ["O", 0.3127, 0.1353, 0.646], ["O", 0.6634, 0.709, 0.693], ["O", 0.6696, 0.3599, 0.9645], ["La", 0.6282, 0.8999, 0.8612], ["La", 0.5785, 0.597, 0.7409], ["O", 0.8138, 0.6994, 0.7555], ["O", 0.4693, 0.8228, 0.6977], ["O", 0.8906, 0.6291, 0.8435], ["O", 0.6684, 0.3434, 0.648], ["O", 0.0412, 0.175, 0.7353], ["O", 0.9956, 0.4875, 0.6467], ["O", 0.62, 0.0847, 0.7647], ["Ta", 0.6749, 0.2165, 0.8123], ["O", 0.1904, 0.3325, 0.6447], ["O", 0.1226, 0.9654, 0.898], ["La", 0.6404, 0.5482, 0.9329], ["La", 0.0148, 0.8896, 0.8478], ["La", 0.4628, 0.3396, 0.6732], ["O", 0.9789, 0.8246, 0.6966], ["O", 0.3879, 0.8907, 0.8882], ["La", 0.0213, 0.2442, 0.8513], ["O", 0.8427, 0.1716, 0.645], ["La", 0.1084, 0.4472, 0.9306], ["O", 0.3021, 0.6304, 0.9645], ["O", 0.3901, 0.6929, 0.8441], ["O", 0.8773, 0.0018, 0.8656], ["La", 0.3865, 0.0908, 0.8616], ["La", 0.6818, 0.2249, 0.9288], ["O", 0.5536, 0.0402, 0.8344], ["O", 0.2152, 0.8423, 0.8432], ["O", 0.8364, 0.1893, 0.8111], ["La", 0.8511, 0.9968, 0.9288], ["La", 0.4231, 0.8745, 0.7474], ["O", 0.1404, 0.8048, 0.6431], ["O", 0.2204, 0.149, 0.8379], ["La", 0.9199, 0.6193, 0.7896], ["O", 0.8316, 0.6764, 0.9641], ["La", 0.0273, 0.9433, 0.7469], ["O", 0.069, 0.5303, 0.7716], ["O", 0.3018, 0.6153, 0.9], ["O", 0.6608, 0.8336, 0.6454], ["La", 0.2599, 0.5604, 0.7996], ["La", 0.2402, 0.1815, 0.9292], ["La", 0.411, 0.4947, 0.8755], ["Ta", 0.8472, 0.8505, 0.6731], ["O", 0.3909, 0.3392, 0.7649], ["La", 0.6617, 0.0823, 0.6799], ["O", 0.4678, 0.2071, 0.8086], ["O", 0.5053, 0.5351, 0.6439], ["O", 0.0735, 0.645, 0.8933], ["O", 0.9092, 0.3286, 0.8898], ["Ta", 0.9008, 0.4917, 0.8704], ["O", 0.4342, 0.4632, 0.8232], ["Ta", 0.2497, 0.7167, 0.8676], ["O", 0.8706, 0.314, 0.7068], ["O", 0.9936, 0.5198, 0.9632], ["O", 0.16, 0.3119, 0.9628], ["O", 0.6687, 0.0137, 0.9069], ["O", 0.1588, 0.3084, 0.8012], ["O", 0.4586, 0.2967, 0.8973], ["La", 0.5323, 0.2381, 0.747], ["O", 0.8395, 0.175, 0.9602], ["O", 0.3577, 0.1644, 0.9658], ["O", 0.3439, 0.6688, 0.6443], ["O", 0.841, 0.0, 0.6938], ["O", 0.604, 0.7063, 0.8961], ["O", 0.0898, 0.5224, 0.8458], ["O", 0.2463, 0.9385, 0.7379], ["O", 0.4394, 0.6877, 0.7664], ["O", 0.5241, 0.023, 0.9623], ["La", 0.8612, 0.5155, 0.6811], ["Ta", 0.3318, 0.2857, 0.8053], ["O", 0.4828, 0.9913, 0.6448], ["O", 0.7423, 0.3656, 0.7812], ["La", 0.9256, 0.2748, 0.7584], ["La", 0.0343, 0.7682, 0.9336], ["La", 0.2706, 0.9341, 0.6794], ["O", 0.7962, 0.5006, 0.9029], ["O", 0.6279, 0.4316, 0.7137], ["O", 0.2065, 0.8401, 0.965], ["O", 0.0223, 0.875, 0.7967], ["La", 0.4576, 0.8127, 0.935], ["O", 0.3867, 0.5154, 0.6978], ["O", 0.0166, 0.9919, 0.9619], ["O", 0.8264, 0.6807, 0.6456], ["Ta", 0.4792, 0.6757, 0.6728], ["O", 0.734, 0.3372, 0.8454], ["O", 0.4717, 0.4834, 0.9651], ["O", 0.1798, 0.3188, 0.8928], ["O", 0.6706, 0.8297, 0.961]]}, "definitions": "The barrier for holes is the channel's valence edge less the insulator's, and that for electrons is the insulator's conduction edge less the channel's. By our own rule, the glass's valence edge passes over one filled level for every 20 anions, which in oxides usually puts it 0.2 to 0.7 eV under the highest, and with nitrogen can put it further. Its conduction edge passes over up to as many empty levels that are spread over fewer than ten atoms.", "run_times": ["r²SCAN and HSE06 on the channel's crystal (8 atoms): 8 s on 16 vCPUs (Intel Xeon).", "melt, quench and vibrations of the glass with PET-MAD, 6 runs (92 atoms): 777 to 932 s each on 4 vCPUs (Intel Xeon).", "r²SCAN relaxation of the glass in the DFT code, 6 runs (92 atoms): 192 to 1,017 s each on 16 vCPUs (AMD EPYC, Intel Xeon).", "levels of the glass in the DFT code, once with HSE06 and twice with dielectric-dependent PBE0, 6 runs (92 atoms): 218 to 322 s each on 16 vCPUs (AMD EPYC).", "melt and quench of the insulator on the channel with PET-MAD, 10 runs (261 atoms): 638 to 2,493 s each on 16 vCPUs (AMD EPYC, Intel Xeon).", "r²SCAN relaxation of the stack in the DFT code, 10 runs (357 atoms): 313 to 777 s each on 16 vCPUs (AMD EPYC, Intel Xeon)."]}